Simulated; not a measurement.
{"film": "amorphous Ga–Zn oxide (Ga:Zn = 2:1)", "defect": "two H in an oxygen vacancy", "method": "Plane-wave PAW DFT in VASP 6.6.1, with the potentials In_d, Ga_d_GW, Zn, O and H, at 450 eV, in a periodic amorphous cell of about 72 metal atoms, made self-consistent at the one k-point (¼, ¼, ¼). Each run begins with a rough one in PBEsol, which in a charged cell gives a BRMIX warning, as it starts from neutral atoms. Every run is a single point at a structure that r²SCAN relaxed in our DFT code, in a cell that a learned potential had quenched. A defect's structure is a minimum from a search about one site. It needn't be the lowest there, nor its charge the stable one. The cell has one defect for about 100 O, and a uniform background cancels any charge. Its O are matched to the perfect film's by the least movement, which also names any vacant site, and a distance from the defect is from the nearest of that site and its H. r²SCAN and LAK are meta-GGAs, and HSE06 is a screened hybrid. A shift is a core electron's binding energy, as XPS sees it, less its element's mean in the perfect cell. An initial-state shift has no hole, and is that of the depth of r²SCAN's 1s level, for the metals too. A shift with the hole comes from the cost in total energy of taking an electron from one atom's O 1s, In 3d, Ga 2p or Zn 2p shell and out of the cell, while the valence electrons relax, without spin, and the atoms and the other core electrons are held. That cost less the 1s level's depth is set against its mean over eight O, or two atoms of that metal, drawn at random from the perfect cell, and the difference is added to the initial-state shift. A defect's cell is aligned with the perfect one on the levels of the half of the atoms that lie furthest from the defect. The atoms described are any hydroxyl's O, the nearest metal to any H on metal and, where electrons are trapped, the nearby metal or pair of metals whose spheres gain most s electrons in r²SCAN. Beside an H, those must also match the metals that hold the electrons in our DFT code. If that leaves no O or no metal, the most changed one is added, which is that within 4 Å whose 1s level the defect moves most, up or down. In, Ga and Zn count as bonded to O within 2.65, 2.35 and 2.5 Å, and to H within 2.45, 2.2 and 2.25, and H to O within 1.3.", "film's_making": "The film is modelled by 8 cubic, periodic and stoichiometric cells of 168 atoms, with no surface and no hydrogen of their own. A learned potential cooled each from a melt, at 10 K/ps from 1,900 to 700 K, at no pressure. r²SCAN relaxed the cells to zero pressure, though a cube keeps a shear stress of about 1 GPa, and aged them: it put a vacancy (neutral, and +2) or a proton at each O, or a hydride beside each metal atom, relaxed, undid that and relaxed again, and kept any form that was over 0.04 eV lower with no O–O or metal–metal bond. A wider search can still find lower ones. A sputtered or ALD film isn't made so, and its structure may differ.", "known_errors": "An initial-state shift can have the wrong sign beside a defect: in our first 450 or so defects, r²SCAN's hole added 0.4 to 1.0 eV at a hydroxyl, and took 0.3 to 1.0 eV from a metal with trapped electrons, 0.2 ± 0.1 from a hydride's metal and 0.1 ± 0.2 from an O beside a vacancy. Beside a charged defect that was alone, with no free carriers, the shifts would be roughly 0.2 eV higher for each positive charge and lower for each negative one, which can be 100% of them, and that isn't added. The few drawn atoms leave the zero of the shifts with a hole unsure by about 0.04 eV, or 8% of a shift of 0.5 eV. In five defects' cells, a cutoff of 600 eV or four k-points moved r²SCAN's shifts by at most 0.01 eV, or 2% of their mean size. Between gases, such shifts were within about 5% of those of PySCF with all electrons, though each metal had only two or three gases. No larger cell was tried, and no second code has repeated a film.", "lab_check": "Against hydroxyls' measured O 1s shifts in eight crystalline hydroxides and oxyhydroxides, r²SCAN's were 14% (0.16 eV) off on average, mostly too small, which passes our bar of 25%. LAK's and HSE06's were 12% off. In amorphous InGaZnO₄, ZnGa₂O₄ and ZnAl₂O₄, seven separations of O 1s from a metal's line, less the same in that metal's own oxide, were 92% (0.23 eV) off in r²SCAN, which misses that bar, though the sources themselves scatter by 0.1 to 0.3 eV. The shifts of metal–metal bonds in GaSe and InSe had the right sign and were 33% too small, but are too few for a test. No shift at a vacancy or a hydride was checked.", "series": "XPS shifts: pairs of H in oxygen vacancies in amorphous Ga–Zn oxide (Ga:Zn = 2:1)", "cell": {"name": "cell 7, site 112", "atoms_with_no_defect": "Ga48 Zn24 O96", "side_Å": 12.9, "film's_density_g/cm³": 5.08}, "charge": "0", "hydrogen_is": "two H on metals", "metals_about_the_vacant_site_in_the_perfect_film": "Ga2Zn", "atoms_within_4_Å_of_the_defect_or_described_below,_by_their_numbers_in_this_cell,_xyz_in_Å": "the vacant site: 0.44 0.37 -0.25; H 167: 0.00 0.00 0.00; H 168: 1.65 0.79 -1.20; Ga 13: -1.55 -0.22 -0.15; Ga 41: 1.68 -0.77 -0.47; Zn 51: 0.13 1.41 -1.74; O 87: 2.22 -0.19 1.29; O 91: 0.92 -2.21 0.62; O 86: -1.81 1.05 -1.49; O 166: -2.07 0.11 1.52; O 122: 3.43 -1.07 -1.10; O 106: 0.68 1.07 -3.60; O 107: 0.88 -1.54 -2.13; Ga 8: 1.41 -0.59 -3.64; O 164: 2.98 3.34 -1.21; O 137: -2.05 -1.81 -0.95; O 108: 0.01 3.17 -1.04; Ga 38: 1.51 3.60 -0.15; Ga 34: 1.08 -1.48 2.38; Ga 36: 1.89 1.30 2.26; O 161: 1.51 2.91 1.53; O 82: 0.83 0.22 3.40; Zn 48: -1.36 0.32 3.29; O 95: 3.18 -0.93 -4.01; Ga 42: 4.86 -0.76 -0.05; Ga 6: 1.16 2.66 -4.41; O 159: -0.52 -1.99 3.21; Ga 22: 0.14 -3.83 0.65; Zn 65: 3.95 -2.15 -2.60; O 127: 1.33 4.12 -3.35; O 119: 5.17 0.88 0.69", "atoms": [{"line": "O 1s of atom 91", "is": "the most changed O within 4 Å", "neighbours_(and_how_many_O_each_metal_has)": "Ga at 1.80 Å (4 O), Ga at 1.91 Å (5 O), Ga at 1.96 Å (4 O)", "from_the_defect_Å": 2.47, "in_the_perfect_film": "Ga at 1.83 Å (4 O), Ga at 1.89 Å (4 O), Ga at 1.91 Å (5 O)", "moved_from_there_Å": 0.21, "initial-state_shift_in_r²SCAN_eV": -0.21, "of_which_the_change_from_the_perfect_film_eV": -0.64, "shift_with_the_hole_eV": {"r²SCAN": -0.17, "LAK": -0.16, "HSE06": -0.18}}, {"line": "Ga 2p of atom 13", "is": "the nearest metal to an H on metal", "neighbours": "O at 1.78, 1.85 and 1.86 Å; H at 1.57 Å; nearest metal Zn at 2.83 Å", "from_the_defect_Å": 1.57, "in_the_perfect_film": "O at 1.79, 1.86, 1.86 and 1.88 Å; nearest metal Zn at 2.72 Å", "moved_from_there_Å": 0.22, "initial-state_shift_in_r²SCAN_eV": -0.55, "of_which_the_change_from_the_perfect_film_eV": -0.12, "shift_with_the_hole_eV": {"r²SCAN": -0.71, "LAK": -0.72, "HSE06": -0.76}}, {"line": "Ga 2p of atom 41", "is": "the nearest metal to an H on metal", "neighbours": "O at 1.88, 1.93, 1.96 and 2.00 Å; H at 1.72 and 1.91 Å; nearest metal Zn at 2.97 Å", "from_the_defect_Å": 1.7, "in_the_perfect_film": "O at 1.84, 1.88, 1.91, 1.97 and 2.02 Å; nearest metal Ga at 2.94 Å", "moved_from_there_Å": 0.21, "initial-state_shift_in_r²SCAN_eV": -0.05, "of_which_the_change_from_the_perfect_film_eV": 0.11, "shift_with_the_hole_eV": {"r²SCAN": -0.26, "LAK": -0.23, "HSE06": -0.26}}], "other_atoms_within_4_Å": {"columns": "the atom (and its neighbours), its distance from the defect in Å, its initial-state shift in r²SCAN, and the change in that from the perfect film, in eV", "rows": ["Zn 51 (3 O and 2 H, was 4 O) 1.73 0.36 0.43", "O 87 (Ga3) 2.43 -0.30 0.11", "O 86 (Ga2Zn) 2.57 -0.19 0.03", "O 166 (GaZn2) 2.57 -1.05 -0.41", "O 122 (Ga2Zn) 2.58 -0.23 -0.10", "O 106 (Ga2Zn) 2.60 0.33 -0.25", "O 107 (Ga3) 2.63 0.41 0.07", "Ga 8 (4 O) 2.81 0.36 -0.04", "O 164 (Ga3) 2.88 0.04 -0.02", "O 137 (Ga2Zn) 2.89 -0.04 -0.04", "O 108 (GaZn2, was GaZn3) 2.90 -0.29 -0.18", "Ga 38 (4 O) 3.00 -0.36 -0.07", "Ga 34 (5 O, was 4 O) 3.00 -0.35 -0.25", "Ga 36 (4 O) 3.05 0.08 -0.07", "O 161 (Ga2Zn) 3.28 0.04 0.01", "O 82 (Ga3Zn) 3.51 0.76 -0.44", "Zn 48 (5 O, was 4 O) 3.58 -0.17 -0.48", "O 95 (Ga2Zn) 3.64 0.46 0.11", "Ga 42 (4 O, was 5 O) 3.75 -0.13 0.04", "Ga 6 (4 O) 3.75 -0.18 -0.09", "O 159 (Ga2Zn, was Ga2) 3.81 -0.77 0.07", "Ga 22 (4 O) 3.89 0.14 -0.25", "Zn 65 (4 O) 3.98 0.43 0.07", "O 127 (Ga2Zn) 3.98 -0.37 -0.03", "O 119 (Ga3) 4.00 0.06 0.09"]}, "initial-state_shifts_in_r²SCAN_of_the_cell's_95_O": {"mean_change_from_the_perfect_film_of_the_16_within_4_Å_eV": -0.1, "greatest_eV": {"here": 1.05, "at_the_same_sites_in_the_perfect_film": 1.2}, "number_over_+0.8_eV": {"here": 1, "at_the_same_sites_in_the_perfect_film": 4}}, "mean_seconds_for_one_hole_on_16_vCPUs,_with_the_last_two_starting_from_r²SCAN's_orbitals": {"the start in PBEsol": 256, "r²SCAN": 302, "LAK": 340, "HSE06": 2708}, "run_times": ["r²SCAN ground state, with core levels and field gradients, in VASP, 2 runs (168 to 169 atoms): 568 to 572 s each on 16 vCPUs (AMD EPYC).", "single points with a core hole in r²SCAN, then LAK, then HSE06, in VASP, 3 runs (169 atoms): 3,010 to 3,946 s each on 16 vCPUs (AMD EPYC, Intel Xeon).", "LAK ground state, with core levels and field gradients, in VASP (169 atoms): 455 s on 16 vCPUs (AMD EPYC).", "HSE06 ground state, with core levels and field gradients, in VASP (169 atoms): 2,801 s on 16 vCPUs (AMD EPYC)."]}